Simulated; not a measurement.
{"formula": "YCuSn", "space_group": "P6_3/mmc", "property": "plasma frequency and Fermi velocity", "method": {"name": "r²SCAN", "program": "The DFT code and BoltzTraP2 26.3.1", "known_error": "In our tests on 28 metals, its plasma frequencies missed the measured ones by 13% in the median and were mostly too high, most of all in the magnets Fe and FeSn, at 1.7 and 2.6 times the measured."}, "notes": ["BoltzTraP2 interpolated the bands from 336 irreducible k-points. The sums over the Fermi surface are at 300 K, without spin–orbit coupling. The plasma frequency is Drude's, unscreened. All electrons are taken to have one mean free path λ, which isn't calculated. Correlations that make electrons heavier are left out."], "caution": "The crystal's structure or ground state is in some doubt; see the notes after the results.", "structure": {"cell": {"a": 4.466, "c": 7.599}, "sites": [["Y", "2a", 0, 0, 0], ["Cu", "2c", "1/3", "2/3", 0.25], ["Sn", "2d", "1/3", "2/3", 0.75]], "relaxed_in": "r²SCAN", "starting_structure": "a calculated one from the Open Quantum Materials Database"}, "values": {"plasma_frequency_eV": 2.98, "rms_fermi_velocity_1e5_m_per_s": 5.28, "resistivity_times_mean_free_path_1e-16_ohm_m2": 31.5, "lowest_plasma_frequency_eV": 2.15, "highest_plasma_frequency_eV": 3.32, "resistivity_times_mean_free_path_along_best_axis_1e-16_ohm_m2": 26.4, "resistivity_times_mean_free_path_along_worst_axis_1e-16_ohm_m2": 50.6}, "ground_state": {"method": "r²SCAN", "program": "dft", "energy_above_hull_meV_per_atom": 50, "magnetic_order": "none"}, "notes_on_the_results": {"notes": ["The plasma frequency is 3.32 eV in the ab plane and 2.15 along c, with a root mean square of 2.98. On their own k-mesh, these sums have 0.27 states per eV and atom at the Fermi level.", "The resistivity times λ is 26.4 × 10⁻¹⁶ Ω m² in the ab plane and 50.6 along c, with a harmonic mean of 31.5.", "The remaining notes are on the crystal's structure and ground state.", "The crystal lies 50 meV per atom above another structure of this formula, one from our own calculations in space group F-43m."]}, "run_times": {"this_property": ["r²SCAN single point with band energies, 2 runs (6 atoms, 486 k-points): 12 s (bands at 64 k-points) and 21 s (bands at 135 k-points) on 4 vCPUs (Intel Xeon).", "r²SCAN single point with band energies, 3 runs (6 atoms, 486 k-points): from 8 s (bands at 336 k-points) to 13 s (bands at 320 k-points) on 16 vCPUs (Intel Xeon), summing to 30 s.", "BoltzTraP2, band interpolation and Boltzmann transport, 3 runs (6 atoms, 6 bands): from 4 s (135 irreducible k-points) to 5 s (336 irreducible k-points) on 4 vCPUs (AMD EPYC), summing to 14 s.", "Together these used 11 vCPU-minutes."]}}